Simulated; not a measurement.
{"formula": "Ba2ZrTaS6", "space_group": "P2_1/c", "property": "Seebeck coefficient against doping and temperature", "of": {"carriers": "holes"}, "method": {"name": "Boltzmann equation at a constant relaxation time, on r²SCAN's bands with spin–orbit coupling", "program": "The DFT code and BoltzTraP2 26.3.1", "known_error": "In our tests on six undoped semimetals at 300 K, it had the wrong sign in four, and missed the measured coefficients by 9 to 177 μV/K. In later tests with the DFT code on ScAs and WSi₂, whose bands overlap by over 1 eV, it had the right signs, and missed their small coefficients by up to 7 μV/K. Our only test on a doped crystal whose bands overlap by over 0.1 eV in r²SCAN was Cu₃SbSe₄, which is really a semiconductor, and there it missed measured coefficients by up to 340 μV/K. Our checks add no k-points between the lines that a note describes, so a value can occasionally be off by several times what they show, above all where many bands cross near an edge, as in a supercell."}, "notes": ["Each mass is that of one parabolic band with as many holes and the same conductivity or Seebeck coefficient. Those are of the holes alone, and count the undoped crystal's own among them. The Seebeck mass is null where no such band was found.", "The values without an axis are for grains of all orientations side by side. In so low a symmetry the axes are the conductivity's principal ones, which are found anew at each doping and temperature.", "While one sign of carrier conducts, the coefficient depends on how the relaxation time changes with energy, and not on its length. The second set of values has scattering in proportion to the density of states, which in doped crystals missed measurements by more, nearly always falling short, and sometimes had the wrong sign. Among undoped semimetals it had the measured sign in CoSi, NbP, NbAs, TaAs and ScAs, but on r²SCAN's bands not in Fe₂VAl.", "Doping only moves the Fermi level in the static crystal's bands, which is crude at 10²¹ per cm³. Phonon drag and polarons are left out, and whether the crystal can be so doped or so heated isn't calculated."], "caution": "Some of these results are doubtful; see the notes after them.", "structure": {"cell": {"a": 6.974, "b": 6.978, "c": 12.076, "beta": 125.22}, "sites": [["Ba", "4e", 0.2558, 0.0298, 0.7501], ["Zr", "2a", 0, 0, 0], ["Ta", "2d", 0.5, 0, 0.5], ["S", "4e", 0.2081, 0.0009, 0.2549], ["S", "4e", 0.252, 0.7176, 0.0245], ["S", "4e", 0.3069, 0.2269, 0.0241]], "relaxed_in": "r²SCAN", "starting_structure": "a calculated one from the Open Quantum Materials Database"}, "values": {"net_doping_per_cm3": [1e+18, 1e+19, 1e+20, 1e+21], "seebeck_coefficient_microvolt_per_K": {"300 K": [-10, -10, -10, -12], "600 K": [-19, -19, -20, -25], "900 K": [-28, -28, -29, -38]}, "seebeck_coefficient_with_scattering_by_density_of_states_microvolt_per_K": {"300 K": [-3, -3, -3, -5], "600 K": [-6, -6, -6, -11], "900 K": [-9, -9, -10, -18]}, "seebeck_coefficient_by_axis_microvolt_per_K": {"best conducting": {"300 K": [-9, -9, -10, -12], "600 K": [-19, -19, -19, -24], "900 K": [-28, -28, -28, -37]}, "second": {"300 K": [-10, -10, -10, -12], "600 K": [-19, -19, -20, -25], "900 K": [-28, -28, -29, -38]}, "third": {"300 K": [-9, -9, -9, -12], "600 K": [-19, -19, -20, -25], "900 K": [-29, -29, -29, -38]}}, "conductivity_over_relaxation_time_1e18_per_ohm_m_s": {"300 K": [190, 190, 190, 160], "600 K": [190, 190, 190, 160], "900 K": [190, 190, 190, 160]}, "conductivity_over_relaxation_time_by_axis_1e18_per_ohm_m_s": {"best conducting": {"300 K": [200, 200, 200, 170], "600 K": [200, 200, 190, 170], "900 K": [190, 190, 190, 160]}, "second": {"300 K": [200, 200, 190, 160], "600 K": [190, 190, 190, 160], "900 K": [190, 190, 190, 160]}, "third": {"300 K": [190, 190, 190, 160], "600 K": [190, 190, 180, 160], "900 K": [180, 180, 180, 160]}}, "undoped_seebeck_coefficient_microvolt_per_K": {"300 K": -10, "600 K": -19, "900 K": -28}, "undoped_seebeck_coefficient_with_scattering_by_density_of_states_microvolt_per_K": {"300 K": -3, "600 K": -6, "900 K": -9}, "undoped_seebeck_coefficient_by_axis_microvolt_per_K": {"best conducting": {"300 K": -9, "600 K": -19, "900 K": -28}, "second": {"300 K": -10, "600 K": -19, "900 K": -28}, "third": {"300 K": -9, "600 K": -19, "900 K": -29}}, "undoped_conductivity_over_relaxation_time_1e18_per_ohm_m_s": {"300 K": 190, "600 K": 190, "900 K": 190}, "undoped_conductivity_over_relaxation_time_by_axis_1e18_per_ohm_m_s": {"best conducting": {"300 K": 200, "600 K": 200, "900 K": 190}, "second": {"300 K": 200, "600 K": 190, "900 K": 190}, "third": {"300 K": 190, "600 K": 190, "900 K": 180}}, "undoped_carriers_of_each_sign_per_cm3": {"300 K": 1.8e+21, "600 K": 1.8e+21, "900 K": 1.9e+21}, "fermi_level_below_the_valence_band_top_eV": {"300 K": [0.62, 0.62, 0.63, 0.73], "600 K": [0.62, 0.62, 0.63, 0.74], "900 K": [0.63, 0.63, 0.64, 0.74]}, "conductivity_mass_in_electron_masses": {"300 K": [0.66, 0.66, 0.67, 0.82], "600 K": [0.67, 0.67, 0.68, 0.84], "900 K": [0.7, 0.7, 0.71, 0.88]}, "seebeck_mass_in_electron_masses": {"300 K": [null, null, null, null], "600 K": [null, null, null, null], "900 K": [null, null, null, null]}, "overlap_of_these_bands_eV": 1.27}, "ground_state": {"method": "r²SCAN", "program": "dft", "energy_above_hull_meV_per_atom": 38, "magnetic_order": "none"}, "notes_on_the_results": {"notes": ["The undoped crystal's own electrons and holes change the coefficient by 10 μV/K or more up to 10²¹ per cm³ at 300 K, up to 10²¹ at 600 K and up to 10²¹ at 900 K, and the second set's often at heavier doping and lower temperature too. Those values, of which some even have their sign reversed, hang on the overlap, and on giving electrons and holes the same relaxation time. r²SCAN can close a real gap. HSE06 gives these bands no gap.", "The bands have an overlap of 1.27 eV, against an overlap of 1.29 eV without spin–orbit coupling. A narrow gap or an overlap can change much with the method, and these results with it.", "Within 0.3 eV of their top, the valence bands have maxima at the zone-boundary point k = (0, 0.5, 0.5) (one valley), at the zone-boundary point k = (0.5, 0, 0) (one valley, 0.04 eV lower) and at the zone-boundary point k = (0.5, 0, −0.5) (one valley, 0.15 eV lower). Here k is in the reciprocal axes of the conventional cell. Valleys with a barrier of under 15 meV between them count as one. Where two bands cross, the interpolation can make the crossing look like a valley.", "The sums count the calculated bands' states within 1.2 eV of the band edges, with BoltzTraP2's limit on the Fermi function's argument (fd._FD_XMAX) set to 60. For the second set, our script finds the mean squared velocity at each energy in bins of 0.005 meV, on up to eight randomly shifted k-meshes.", "BoltzTraP2 interpolated the bands from 3,258 k-points that symmetry leaves distinct, and misses further points in and around the overlap by about 3 meV. The crystal's lattice planes lie up to 9.9 Å apart, so each k-point near a band edge was put on a line of 12 across the zone, at right angles to those planes. As a check, the sums were repeated with lines of half as many, and with a Fourier series that is smoother from one line to the next, and on a coarser mesh of the interpolated bands, each time with other random shifts. That changes the given tables of Seebeck coefficients and conductivities by 2% or less, with a coefficient's size taken as at least 86 μV/K and at most 500.", "If the real crystal has a gap, even HSE06 may leave it too narrow or closed, since the structure was relaxed without one, which can move the bonds that set it.", "The undoped values hang on the overlap, and the coefficient above all on the assumption that electrons and holes have the same relaxation time.", "No doping that was calculated gives the coefficient the carriers' own sign, so they have no power factor."]}, "run_times": {"this_property": ["r²SCAN+SOC single point with band energies, 6 runs (20 atoms, 120 k-points): from 60 s (bands at 30 k-points) to 3.3 min (bands at 204 k-points) on 16 vCPUs, summing to 14 min.", "r²SCAN+SOC single point with band energies, 12 runs (20 atoms, 120 k-points, bands at 211 k-points): 3.0 to 31 min each on 16 vCPUs (Intel Xeon), summing to 78 min.", "BoltzTraP2, band interpolation and Boltzmann transport, 2 runs (20 atoms, 19 bands, 3,258 irreducible k-points): 2.5 to 2.8 min each on 16 vCPUs.", "BoltzTraP2, band interpolation and Boltzmann transport, 2 runs (20 atoms, 19 bands): 1.9 min (2,421 irreducible k-points) and 2.5 min (3,258 irreducible k-points) on 4 vCPUs.", "BoltzTraP2, band interpolation and search for valleys (20 atoms, 19 bands, 732 irreducible k-points): 27 s on 4 vCPUs (Intel Xeon).", "Together these used 26 vCPU-hours."]}}